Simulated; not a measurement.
{"film": "amorphous In–Ga oxide (In:Ga = 1:2)", "defect": "one added H", "method": "Plane-wave PAW DFT in VASP 6.6.1, with the potentials In_d, Ga_d_GW, Zn, O and H, at 450 eV, in a periodic amorphous cell of about 72 metal atoms, made self-consistent at the one k-point (¼, ¼, ¼). Each run begins with a rough one in PBEsol, which in a charged cell gives a BRMIX warning, as it starts from neutral atoms. Every run is a single point at a structure that r²SCAN relaxed in our DFT code, in a cell that a learned potential had quenched. A defect's structure is a minimum from a search about one site. It needn't be the lowest there, nor its charge the stable one. The cell has one defect for about 100 O, and a uniform background cancels any charge. Its O are matched to the perfect film's by the least movement, which also names any vacant site, and a distance from the defect is from the nearest of that site and its H. r²SCAN and LAK are meta-GGAs, and HSE06 is a screened hybrid. A shift is a core electron's binding energy, as XPS sees it, less its element's mean in the perfect cell. An initial-state shift has no hole, and is that of the depth of r²SCAN's 1s level, for the metals too. A shift with the hole comes from the cost in total energy of taking an electron from one atom's O 1s, In 3d, Ga 2p or Zn 2p shell and out of the cell, while the valence electrons relax, without spin, and the atoms and the other core electrons are held. That cost less the 1s level's depth is set against its mean over eight O, or two atoms of that metal, drawn at random from the perfect cell, and the difference is added to the initial-state shift. A defect's cell is aligned with the perfect one on the levels of the half of the atoms that lie furthest from the defect. The atoms described are any hydroxyl's O, the nearest metal to any H on metal and, where electrons are trapped, the nearby metal or pair of metals whose spheres gain most s electrons in r²SCAN. Beside an H, those must also match the metals that hold the electrons in our DFT code. If that leaves no O or no metal, the most changed one is added, which is that within 4 Å whose 1s level the defect moves most, up or down. In, Ga and Zn count as bonded to O within 2.65, 2.35 and 2.5 Å, and to H within 2.45, 2.2 and 2.25, and H to O within 1.3.", "film's_making": "The film is modelled by 8 cubic, periodic and stoichiometric cells of 180 atoms, with no surface and no hydrogen of their own. A learned potential cooled each from a melt, at 10 K/ps from 1,900 to 700 K, at no pressure. r²SCAN relaxed the cells to zero pressure, though a cube keeps a shear stress of about 1 GPa, and aged them: it put a vacancy (neutral, and +2) or a proton at each O, or a hydride beside each metal atom, relaxed, undid that and relaxed again, and kept any form that was over 0.04 eV lower with no O–O or metal–metal bond. A wider search can still find lower ones. A sputtered or ALD film isn't made so, and its structure may differ.", "known_errors": "An initial-state shift can have the wrong sign beside a defect: in our first 450 or so defects, r²SCAN's hole added 0.4 to 1.0 eV at a hydroxyl, and took 0.3 to 1.0 eV from a metal with trapped electrons, 0.2 ± 0.1 from a hydride's metal and 0.1 ± 0.2 from an O beside a vacancy. Beside a charged defect that was alone, with no free carriers, the shifts would be roughly 0.2 eV higher for each positive charge and lower for each negative one, which can be 100% of them, and that isn't added. The few drawn atoms leave the zero of the shifts with a hole unsure by about 0.04 eV, or 8% of a shift of 0.5 eV. In five defects' cells, a cutoff of 600 eV or four k-points moved r²SCAN's shifts by at most 0.01 eV, or 2% of their mean size. Between gases, such shifts were within about 5% of those of PySCF with all electrons, though each metal had only two or three gases. No larger cell was tried, and no second code has repeated a film.", "lab_check": "Against hydroxyls' measured O 1s shifts in eight crystalline hydroxides and oxyhydroxides, r²SCAN's were 14% (0.16 eV) off on average, mostly too small, which passes our bar of 25%. LAK's and HSE06's were 12% off. In amorphous InGaZnO₄, ZnGa₂O₄ and ZnAl₂O₄, seven separations of O 1s from a metal's line, less the same in that metal's own oxide, were 92% (0.23 eV) off in r²SCAN, which misses that bar, though the sources themselves scatter by 0.1 to 0.3 eV. The shifts of metal–metal bonds in GaSe and InSe had the right sign and were 33% too small, but are too few for a test. No shift at a vacancy or a hydride was checked.", "series": "XPS shifts: added H atoms in amorphous In–Ga oxide (In:Ga = 1:2)", "cell": {"name": "cell 2, site 159", "atoms_with_no_defect": "In24 Ga48 O108", "side_Å": 13.1, "film's_density_g/cm³": 5.82}, "charge": "+1", "hydrogen_is": "a hydroxyl", "atoms_within_4_Å_of_the_defect_or_described_below,_by_their_numbers_in_this_cell,_xyz_in_Å": "H 180: 0.00 0.00 0.00; O 159: -0.54 0.43 -0.73; O 138: 1.19 -0.37 1.01; Ga 43: 1.53 -1.94 0.03; In 20: -1.02 2.37 0.16; In 17: 0.63 0.27 -2.50; O 96: 1.93 1.54 -1.36; O 142: -0.09 -2.85 0.18; In 23: 2.43 1.37 0.64; In 15: 0.06 -0.78 2.76; O 82: 1.81 -1.43 -1.77; O 100: 0.70 2.65 1.18; O 133: -1.91 -1.06 2.10; In 22: -2.45 0.14 -1.96; O 79: -2.84 1.55 -0.46; O 104: -1.22 -1.68 -2.82; In 6: -2.12 -2.81 1.00; O 75: -1.13 1.03 -3.39; O 89: -0.36 1.16 3.53; O 146: -3.26 -1.69 -1.26; O 105: -2.31 2.60 1.97", "about_this_form": ["The film doesn't go back once this defect is undone, so its changes include a lasting rearrangement."], "atoms": [{"line": "O 1s of atom 159", "is": "a hydroxyl's O", "neighbours_(and_how_many_O_each_metal_has)": "In at 2.13 Å (6 O), In at 2.19 Å (5 O), In at 2.30 Å (6 O); H at 1.000 Å", "from_the_defect_Å": 1.0, "in_the_perfect_film": "In at 2.11 Å (6 O), In at 2.20 Å (5 O), In at 2.24 Å (5 O), In at 2.29 Å (6 O)", "moved_from_there_Å": 0.49, "initial-state_shift_in_r²SCAN_eV": 0.65, "of_which_the_change_from_the_perfect_film_eV": 0.68, "shift_with_the_hole_eV": {"r²SCAN": 1.09, "LAK": 1.22, "HSE06": 1.12}}, {"line": "Ga 2p of atom 43", "is": "the most changed metal within 4 Å", "neighbours": "O at 1.86, 1.87, 1.88 and 1.89 Å; nearest metal Ga at 2.91 Å", "from_the_defect_Å": 2.47, "in_the_perfect_film": "O at 1.85, 1.85, 1.87 and 1.88 Å; nearest metal Ga at 2.93 Å", "moved_from_there_Å": 0.17, "initial-state_shift_in_r²SCAN_eV": 0.41, "of_which_the_change_from_the_perfect_film_eV": 0.25, "shift_with_the_hole_eV": {"r²SCAN": 0.43, "LAK": 0.4, "HSE06": 0.44}}], "other_atoms_within_4_Å": {"columns": "the atom (and its neighbours), its distance from the defect in Å, its initial-state shift in r²SCAN, and the change in that from the perfect film, in eV", "rows": ["O 138 (In2Ga) 1.61 0.50 0.53", "In 20 (5 O) 2.58 0.26 -0.11", "In 17 (6 O) 2.59 0.57 0.21", "O 96 (In2Ga) 2.82 0.00 -0.09", "O 142 (InGa2) 2.86 0.12 -0.03", "In 23 (5 O) 2.86 0.11 0.12", "In 15 (5 O) 2.87 0.09 0.24", "O 82 (InGa2) 2.90 0.79 0.17", "O 100 (In2Ga) 2.98 -0.23 0.03", "O 133 (In2Ga) 3.03 0.36 0.13", "In 22 (6 O, was 5 O) 3.14 -0.06 0.13", "O 79 (In2Ga) 3.27 -0.40 -0.02", "O 104 (In2Ga) 3.50 -0.50 0.03", "In 6 (5 O, was 6 O) 3.66 0.29 -0.01", "O 75 (In2Ga) 3.72 -0.07 -0.08", "O 89 (In2Ga) 3.73 -0.23 0.11", "O 146 (InGa2, was In2Ga2) 3.88 0.15 -0.19", "O 105 (In2Ga2) 3.99 0.73 0.08"]}, "initial-state_shifts_in_r²SCAN_of_the_cell's_107_O_other_than_a_hydroxyl's": {"mean_change_from_the_perfect_film_of_the_12_within_4_Å_eV": 0.06, "greatest_eV": {"here": 1.17, "at_the_same_sites_in_the_perfect_film": 0.82}, "number_over_+0.8_eV": {"here": 4, "at_the_same_sites_in_the_perfect_film": 1}}, "rough_addition_to_the_shifts_beside_the_defect_if_it_were_alone,_with_no_background_or_free_carriers,_as_a_point_charge_in_the_film's_calculated_static_permittivity_eV": 0.2, "mean_seconds_for_one_hole_on_16_vCPUs,_with_the_last_two_starting_from_r²SCAN's_orbitals": {"the start in PBEsol": 254, "r²SCAN": 406, "LAK": 544, "HSE06": 2924}, "run_times": ["r²SCAN ground state, with core levels and field gradients, in VASP, 2 runs (180 to 181 atoms): 780 to 903 s each on 16 vCPUs (AMD EPYC).", "single points with a core hole in r²SCAN, then LAK, then HSE06, in VASP, 2 runs (181 atoms): 3,986 to 4,269 s each on 16 vCPUs (AMD EPYC, Intel Xeon).", "LAK ground state, with core levels and field gradients, in VASP (181 atoms): 805 s on 16 vCPUs (Intel Xeon).", "HSE06 ground state, with core levels and field gradients, in VASP (181 atoms): 3,003 s on 16 vCPUs (Intel Xeon)."]}